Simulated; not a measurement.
{"formula": "NaInTe", "space_group": "Cmcm", "property": "Bader charges", "method": {"name": "r²SCAN+rVV10, with Bader's analysis of the density", "program": "our DFT code", "known_error": "In our tests on over 100 crystals, our DFT code's and VASP's mean charges of an element differed by 0.01 e in the median, and by about 0.3 e at most, in perchlorates, where our DFT code's match a calculation with all the electrons."}, "notes": ["A Bader charge is not an oxidation state: in a salt it's usually smaller, and in an alloy it also counts how the atoms share the space.", "Our own script averages the atoms' charges, and gives any maximum of the density on a bond between two like atoms of a non-metal or metalloid to those atoms.", "The values leave out spin–orbit coupling."], "caution": "The crystal's structure or ground state is in some doubt; see the notes after the results.", "structure": {"cell": {"a": 4.196, "b": 17.653, "c": 5.079}, "sites": [["Na", "4c", 0, 0.1717, 0.25], ["In", "4c", 0, 0.966, 0.25], ["Te", "4c", 0, 0.3512, 0.25]], "relaxed_in": "r²SCAN+rVV10", "starting_structure": "a calculated one from the Alexandria database"}, "values": {"mean_charges_e": {"Na": 0.85, "In": 0.26, "Te": -1.11}, "mean_basin_volumes_Å3": {"Na": 10.7, "In": 30.1, "Te": 53.2}}, "ground_state": {"method": "r²SCAN+rVV10", "program": "our DFT code", "energy_above_hull_meV_per_atom": 7, "magnetic_order": "none"}, "notes_on_the_results": {"notes": ["The remaining notes are on the crystal's structure and ground state.", "The crystal's relaxation began in space group P2_1/m with 6 atoms in the primitive cell, and ended within 0.03 Å of the higher symmetry of space group Cmcm.", "In r²SCAN+rVV10, a gap as narrow as this crystal's is often half the real one, or less."]}, "run_times": {"this_property": ["Our DFT code, r²SCAN+rVV10 single point with Bader charges (6 atoms, 216 k-points): 32 s on 4 vCPUs (Intel Xeon)."]}}